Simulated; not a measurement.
{"formula": "RbAs2S4", "space_group": "P-1", "property": "band gap under pressure", "method": {"name": "r²SCAN+rVV10, from cells of slightly less and more volume with the shape and atoms relaxed, at 0 K", "program": "dft", "known_error": "In our tests of r²SCAN on nine mostly stiff crystals without moments, the gap's dE/d ln V was on average 1.0 eV from the measured one and its dE/dP 7 meV per GPa, though a soft crystal's error per GPa can be many times that."}, "notes": ["The remaining notes are on the crystal's structure and ground state.", "The gap in r²SCAN+rVV10 is typically 20 to 30% too narrow, by our tests."], "values": {"gap_slope_with_pressure_meV_per_GPa": -274, "gap_slope_with_log_volume_eV": 3.76, "least_direct_gap_slope_with_log_volume_eV": 1.63, "hydrostatic_bulk_modulus_GPa": 13.7}, "structure": {"cell": {"a": 6.223, "b": 6.363, "c": 9.134, "alpha": 88.96, "beta": 98.71, "gamma": 103.21}, "sites": [["Rb", "2i", 0.1536, 0.3123, 0.4235], ["As", "2i", 0.1747, 0.3504, 0.9432], ["As", "2i", 0.4113, 0.8929, 0.1872], ["S", "2i", 0.0705, 0.8105, 0.2644], ["S", "2i", 0.1551, 0.6925, 0.9055], ["S", "2i", 0.4248, 0.9148, 0.5855], ["S", "2i", 0.4723, 0.4124, 0.7684]], "relaxed_in": "r²SCAN+rVV10", "starting_structure": "a guess, made by putting other elements into another crystal's structure, and relaxing or resizing it with learned potentials"}, "ground_state": {"method": "r²SCAN+rVV10", "program": "dft", "energy_above_hull_meV_per_atom": 4, "band_gap_eV": 1.85, "magnetic_order": "none"}, "notes_on_the_results": {"notes": ["With 2% less and more volume (steps of 0.02 in ln V), and the shape and atoms relaxed, the pressure changes by +0.30 and −0.25 GPa, which is a bulk modulus of 13.7 GPa. Each 1% of volume changes a by −0.03%, b by 0.77% and c by 0.22%, and the angles too.", "The r²SCAN+rVV10 gap changes by −73 meV when squeezed and by +78 meV when stretched, so dE/d ln V is 3.76 eV and dE/dP is −274.2 meV per GPa.", "The least direct gap changes by −31 meV when squeezed and by +34 meV when stretched, so its dE/d ln V is 1.63 eV and its dE/dP is −118.6 meV per GPa."]}, "run_times": {"this_property": ["r²SCAN+rVV10 relaxation in a fixed cell, 11 runs (14 atoms, 120 k-points): from 11 s (1 step) to 87 s (9 steps) on 16 vCPUs, summing to 7.2 min.", "r²SCAN+rVV10 single point with band energies, 3 runs (14 atoms, 32 k-points): from 4 s (bands at 38 k-points) to 10 s (bands at 63 k-points) on 16 vCPUs, summing to 24 s.", "Together these used 2.0 vCPU-hours."]}}